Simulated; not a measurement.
{"formula": "CsTe4", "space_group": "P2_1/c", "property": "spin–orbit splittings at the band edges", "method": {"name": "r²SCAN with spin–orbit coupling", "program": "dft", "known_error": "In our tests on 11 semiconductors with no atom heavier than tellurium, r²SCAN's split-off energies were typically 5% under the measured ones (in Carrier and Wei, arXiv:cond-mat/0403409), while its gaps are usually too narrow, and its spin splittings have had only one test against measurement (Sakano et al., arXiv:1205.3005)."}, "notes": ["The bands, and so the gap, were made self-consistent with spin–orbit coupling, with no atom moved.", "The crystal has an inversion, which with time reversal keeps every level twofold, so no band's spins are split.", "Coordinates of k are in the reciprocal axes of the conventional cell.", "The remaining notes are on the crystal's structure and ground state.", "Without spin–orbit coupling, a narrow gap in r²SCAN+rVV10 of a compound of Sb, Te, Hg or Tl can be too wide as well as too narrow."], "values": {"r²SCAN_gap_without_the_coupling_eV": 0.63, "r²SCAN_gap_with_the_coupling_eV": 0.53, "valence_top_at": "zone-boundary point k = (0.5, 0, 0)", "conduction_bottom_at": "zone-boundary point k = (0.5, 0, 0)", "valence_spin_splitting_meV": 0, "valence_spin_splitting_coefficient_α_eV_Å": 0, "conduction_spin_splitting_meV": 0, "conduction_spin_splitting_coefficient_α_eV_Å": 0}, "structure": {"cell": {"a": 7.907, "b": 7.283, "c": 14.117, "beta": 94.49}, "sites": [["Cs", "4e", 0.1423, 0.1214, 0.3486], ["Te", "4e", 0.1226, 0.6133, 0.4644], ["Te", "4e", 0.3427, 0.5168, 0.2117], ["Te", "4e", 0.3779, 0.559, 0.6248], ["Te", "4e", 0.4581, 0.1936, 0.567]], "relaxed_in": "r²SCAN+rVV10", "starting_structure": "a calculated one from the Materials Project"}, "ground_state": {"method": "r²SCAN+rVV10", "program": "dft", "energy_above_hull_meV_per_atom": 0, "magnetic_order": "none"}, "notes_on_the_results": {"notes": ["Without the coupling, neither edge is a threefold level that lies clear of the other bands, so no split-off energy is given."]}, "run_times": {"this_property": ["r²SCAN single point, 2 runs (20 atoms): 9 s (12 k-points) and 48 s (60 k-points) on 4 vCPUs.", "r²SCAN single point with band energies (20 atoms, 36 k-points, bands at 85 k-points): 4 s on one H100 GPU.", "r²SCAN single point with band energies (20 atoms, 36 k-points, bands at 26 k-points): 39 s on 4 vCPUs (Intel Xeon 6975P-C).", "r²SCAN+SOC single point with band energies (20 atoms, 18 k-points, with a search for the band edges over many further k-points): 44 s on 16 vCPUs (AMD EPYC).", "Together these used 18 vCPU-minutes and 4 s of an H100."]}}